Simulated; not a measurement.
{"formula": "K2Be(SeO4)2·2H2O", "space_group": "P2_1/c", "property": "surface energy and band edges", "of": {"face": "(1 0 0)", "termination": "O, with O at 0.27 Å and H at 0.63 Å beneath it as cut"}, "method": {"name": "r²SCAN on a slab, with HSE06 for the band edges that are marked so", "program": "dft", "known_error": "In our tests on ten faces, ionisation energies were on average 0.4 eV off in HSE06 and 0.8 in r²SCAN, and up to 1.1 and 1.7 too low (MgO), and seven faces' affinities 0.3 and 0.4 eV off on average, and up to 0.9 and 1.2; the surface energy is untested."}, "notes": ["The band edges are the crystal's own, and leave out the face's states in the gap.", "The cut breaks 4.5 K–O (2.66 Å) bonds per nm², besides 4.5 H–O (1.62 Å) contacts, for the two new faces together.", "The slab is bare and stoichiometric. A learned potential (PET-OMat) chose its cut and starting positions, from which r²SCAN relaxed it, with its middle held. A reconstruction may have been missed.", "The remaining notes are on the crystal's structure and ground state.", "The gap in r²SCAN is typically 20 to 30% too narrow, by our tests."], "structure": {"cell": {"a": 11.452, "b": 11.88, "c": 7.464, "beta": 96.27}, "sites": [["K", "4e", 0.0929, 0.2429, 0.4782], ["K", "4e", 0.3876, 0.099, 0.8313], ["Be", "4e", 0.2338, 0.5864, 0.9122], ["H", "4e", 0.0998, 0.5118, 0.6999], ["H", "4e", 0.1943, 0.5824, 0.6008], ["H", "4e", 0.2915, 0.7291, 0.3917], ["H", "4e", 0.4027, 0.6889, 0.955], ["Se", "4e", 0.1233, 0.5518, 0.2479], ["Se", "4e", 0.3698, 0.1119, 0.3397], ["O", "4e", 0.0028, 0.0962, 0.193], ["O", "4e", 0.1291, 0.0848, 0.7415], ["O", "4e", 0.1326, 0.6099, 0.0465], ["O", "4e", 0.1581, 0.5736, 0.7145], ["O", "4e", 0.234, 0.5976, 0.3901], ["O", "4e", 0.2634, 0.1913, 0.2458], ["O", "4e", 0.3117, 0.0208, 0.4793], ["O", "4e", 0.3204, 0.6928, 0.8969], ["O", "4e", 0.4347, 0.0423, 0.1914], ["O", "4e", 0.4584, 0.1904, 0.4754]], "relaxed_in": "r²SCAN", "starting_structure": "a calculated one from the Materials Project", "slab": {"atoms": 152, "thickness_A": 22.8, "surface_cell": {"a": 7.46, "b": 11.88, "gamma": 90.0}}}, "values": {"surface_energy_J_per_m2": 0.27, "ionisation_energy_eV": 7.48, "electron_affinity_eV": 2.78, "ionisation_energy_hse06_eV": 8.37, "electron_affinity_hse06_eV": 2.36, "gap_at_face_eV": 4.14, "filled_surface_states_above_valence_top_eV": 0.56, "tensile_surface_stress_averaged_over_directions_N_per_m": 0.2, "outer_atoms_move_out_from_slab_middle_A": {"O": 0.06}}, "ground_state": {"method": "r²SCAN", "program": "dft", "energy_above_hull_meV_per_atom": 0, "magnetic_order": "none"}, "run_times": {"this_property": ["The learned potential PET-OMat, first guess at the structure, which DFT may not use (76 atoms): 15 s on 4 vCPUs (AMD EPYC).", "The learned potential PET-OMat, screening and relaxations of candidate slabs, 6 runs: from 14 s (at most 128 atoms) to 31 min (at most 200 atoms, 9 faces) on 16 vCPUs (AMD EPYC), summing to 53 min.", "r²SCAN relaxation in a fixed cell, 6 runs (cell with vacuum): from 60 s (76 atoms, 6 k-points, 10 steps) to 4.3 min (228 atoms, 4 k-points, 9 steps) on 16 vCPUs (Intel Xeon), summing to 18 min.", "r²SCAN single point, 12 runs: from 20 s (76 atoms, 18 k-points) to 2.3 min (228 atoms, 4 k-points, cell with vacuum) on 16 vCPUs, summing to 11 min.", "r²SCAN single point with band energies, 5 runs: from 15 s (76 atoms, 6 k-points, bands at 1 k-point) to 8.6 min (228 atoms, 6 k-points, bands at 17 k-points, cell with vacuum) on 16 vCPUs (Intel Xeon), summing to 20 min.", "HSE06 single point with band energies (76 atoms, 6 k-points, bands at 1 k-point): 34 s on 32 vCPUs (Intel Xeon).", "HSE06 single point, 3 runs (cell with vacuum): from 2.0 min (76 atoms, 4 k-points) to 6.7 min (152 atoms, 2 k-points) on 16 vCPUs (Intel Xeon), summing to 12 min.", "Together these used 31 vCPU-hours.", "These runs were for 3 cuts of its faces together."]}}